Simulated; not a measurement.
{"material": "Er on BeTe(001)", "family": "semiconductors under one contact", "design": {"semiconductor": "BeTe", "face": "(001)", "contact": "Er"}, "name": "Er on BeTe(001)", "semiconductor": "BeTe", "semiconductor_face": "(001)", "contact": "Er", "contact_structure": "hcp", "contact_space_group": "P6_3/mmc", "spin": "none, so any magnetic order is left out", "terminating_element": null, "segregated_element": null, "method": "Periodic cells of alternating semiconductor and contact, each with two interfaces and its own orientation of the contact, which takes the strain. The learned potential PET-MAD chose each cell's endings and arrangement. Our DFT code then relaxed all but the semiconductor's middle in r²SCAN (PAW, 480 eV). A barrier joins r²SCAN's Fermi level to the bulk's HSE06 band edges through the electrostatic potential in that middle, with spin–orbit coupling in the valence edge. It and the interface energy are means of the cell's two interfaces. The interface energy is against the bulk semiconductor and the strained contact, whose strain energy is r²SCAN's, at the chemical potentials given, which are in the middle of any range that is left free, and against the pure element for any added atoms. What any stress in that crystal adds to their difference is taken out. The comparison with measurements doesn't test that strain energy. The interface energy with no reservoir has each cell at the potentials that favour it least, of those that the two crystals allow. A relaxation has settled once its forces are under 0.12 eV/Å and the next step promises under 0.03 eV, or once they are under 0.35 eV/Å and two steps have gained under 0.03 eV.", "check_against_measurements": {"summary": "The calculated electron barriers were compared with 84 published values, for cleanly laid metals and a few silicides on 16 semiconductors, and their difference between two semiconductors under one contact was 0.42 eV off (root mean square), or 0.38 eV without two partly finished cases. Diamond, SiC, GaN and ZnO were then set aside, as their barriers had been 0.6 to 1.2 eV off in separate checks of changing the contact, and on the other eleven it was 0.30 eV off, against 0.58 eV for predicting none, with barriers that were 0.16 eV too low on average, and nearly 0.4 eV on ZnS, ZnTe and CdTe. The difference between two contacts on one III–V crystal was worse than predicting none, and so was that between two nitrides or other such compounds on Si or Ge. On Ge, counting a later comparison, six of the seven contacts that were calculated under 0.35 eV measure 0.49 to 0.60. The ordered alloys, InAs, GaSb, AlSb, AlP, BP, BAs, BeTe, CdSe, the polar faces of CdS, compound contacts on any of these but Si and Ge, hole barriers, interface energies and the effect of changing the face are unchecked.", "properties": {"electron barrier": {"bar": "missed, with an error in a change of 0.42 eV, against a bar of 0.40 and 1.50 for predicting no change, once two partly finished cases are counted", "least_change_taken_as_resolved": "0.45 eV"}}, "failed": {"a barrier's change between two contacts on one III–V crystal": "an error in a change of 0.22 eV, against a bar of 0.40 and 0.17 for predicting no change", "a barrier's change between two nitrides or other such compounds on Si or Ge": "an error in a change of 0.36 eV, against a bar of 0.40 and 0.26 for predicting no change"}}, "notes": ["the 4f electrons of Er are held in the core, as for a trivalent atom", "every interface is clean and at 0 K; the search lets the outer 3 to 4 Å of each crystal mix, which for a reactive metal can take up most or all of the contact, as that may be only 11 Å thick", "the search is short and can miss the lowest arrangement, and the barriers have no image lowering or band bending", "the k-mesh is shifted to leave out the zone's centre, so states at a band's very edge aren't sampled; a negative barrier means that the Fermi level lies in the band, and its size is rough", "VASP supplied the band edges' small steps from the k-mesh to the true extrema, and the spin–orbit shift", "the learned potential was given Y in place of Er"], "caution": "Some of these results are doubtful; see the notes after them.", "electron_barrier_eV": 1.28, "hole_barrier_eV": 1.13, "hse06_band_gap_eV": 2.41, "interface_energy_J_per_m2": -1.45, "interface_energy_with_no_reservoir_J_per_m2": -1.04, "values_are": "means over the cells", "cells_without_a_result": 0, "barrier_standard_error_eV": 0.18, "barrier_standard_error_is": "from these cells' scatter", "chemical_potentials_against_the_elements_eV": {"Be": -0.47, "Te": -0.47, "Er": 0.0}, "cells": [{"contact_face": "(10-10)", "contact_strains_percent": [-0.1, -2.9], "area_angstrom2": 96.1, "formula": "Be47Er37Te57", "electron_barrier_eV": 1.54, "hole_barrier_eV": 0.87, "interface_energy_J_per_m2": -1.5, "rough_electron_barriers_at_the_semiconductors_upper_and_lower_faces_from_the_field_in_its_middle_eV": [1.38, 1.7], "k_mesh": [4, 4, 1], "largest_force_eV_per_angstrom": 0.058, "relaxation_settled": true, "thickest_mixed_layer_angstrom": 5.3, "contact_atoms": 37, "contact_atoms_over_3.6_angstrom_from_the_semiconductors": 5, "structure_from_the_learned_potential": {"lattice_angstrom": [[4.002, 8.005, 0.0], [-8.005, 8.005, 0.0], [-3.674, -0.269, 37.599]], "species": ["Er", "Er", "Er", "Er", "Er", "Te", "Er", "Er", "Er", "Te", "Er", "Te", "Er", "Er", "Er", "Er", "Te", "Te", "Te", "Te", "Be", "Be", "Be", "Be", "Be", "Te", "Te", "Te", "Te", "Te", "Te", "Be", "Be", "Be", "Be", "Be", "Be", "Te", "Te", "Te", "Te", "Te", "Te", "Be", "Be", "Be", "Be", "Be", "Be", "Te", "Te", "Te", "Te", "Te", "Te", "Be", "Be", "Be", "Be", "Be", "Be", "Te", "Te", "Te", "Te", "Te", "Te", "Be", "Be", "Be", "Be", "Be", "Be", "Te", "Te", "Te", "Te", "Te", "Te", "Be", "Be", "Be", "Be", "Be", "Be", "Te", "Te", "Te", "Te", "Te", "Te", "Be", "Be", "Be", "Be", "Be", "Be", "Te", "Te", "Te", "Te", "Te", "Te", "Be", "Be", "Be", "Be", "Er", "Te", "Te", "Te", "Te", "Te", "Er", "Er", "Er", "Er", "Er", "Be", "Te", "Be", "Er", "Er", "Er", "Te", "Te", "Er", "Er", "Er", "Er", "Er", "Er", "Er", "Er", "Er", "Er", "Er", "Er", "Er", "Er", "Er"], "cartesian_positions_angstrom": [[-1.187, 1.53, -16.14], [-0.637, 8.605, -15.848], [-6.129, 11.554, -15.66], [-3.864, 7.032, -15.529], [-3.134, 13.64, -14.715], [1.812, 6.62, -15.256], [-3.391, 10.377, -14.28], [-0.078, 11.342, -14.061], [-1.006, 5.468, -14.31], [-0.365, 2.636, -13.455], [-5.957, 8.618, -12.88], [-3.983, 6.083, -12.622], [1.698, 8.346, -12.584], [-5.883, 12.144, -12.133], [-1.932, 8.207, -11.99], [-2.091, 12.513, -11.235], [-4.035, 14.662, -11.758], [-0.062, 6.008, -11.338], [-3.962, 10.124, -11.096], [0.062, 10.333, -11.061], [-0.04, 1.784, -11.172], [-6.304, 9.946, -9.906], [-1.72, 2.015, -9.828], [1.699, 6.115, -9.681], [-1.859, 10.022, -9.442], [-2.03, 7.868, -8.59], [-5.998, 12.023, -8.562], [-1.947, 4.055, -8.546], [-6.02, 7.94, -8.623], [-1.968, 12.08, -8.299], [1.98, 8.056, -8.414], [-3.84, 3.993, -7.034], [-4.057, 8.023, -7.161], [-0.074, 4.001, -7.079], [-4.025, 12.014, -7.015], [-7.927, 8.002, -7.098], [-0.075, 7.996, -7.068], [0.017, 1.995, -5.675], [0.002, 5.995, -5.662], [-0.003, 9.992, -5.652], [-3.99, 6.029, -5.672], [-4.014, 9.991, -5.677], [-4.011, 14.023, -5.657], [-2.001, 14.008, -4.245], [-6.004, 10.006, -4.245], [2.001, 6.004, -4.245], [-2.001, 2.001, -4.245], [-2.001, 6.004, -4.245], [-2.001, 10.006, -4.245], [-6.004, 8.005, -2.83], [-6.004, 12.007, -2.83], [2.001, 8.005, -2.83], [-2.001, 4.002, -2.83], [-2.001, 8.005, -2.83], [-2.001, 12.007, -2.83], [-4.002, 4.002, -1.415], [-4.002, 8.005, -1.415], [-4.002, 12.007, -1.415], [0.0, 0.0, -1.415], [0.0, 4.002, -1.415], [0.0, 8.005, -1.415], [-4.002, 6.004, 0.0], [-4.002, 10.006, 0.0], [-4.002, 14.008, 0.0], [0.0, 2.001, 0.0], [0.0, 6.004, 0.0], [0.0, 10.006, 0.0], [-2.001, 2.001, 1.415], [-2.001, 6.004, 1.415], [-2.001, 10.006, 1.415], [-6.004, 6.004, 1.415], [-6.004, 10.006, 1.415], [2.001, 6.004, 1.415], [-2.001, 4.002, 2.83], [-2.001, 8.005, 2.83], [-2.001, 12.007, 2.83], [-6.004, 8.005, 2.83], [-6.004, 12.007, 2.83], [2.001, 8.005, 2.83], [0.0, 0.0, 4.245], [0.0, 4.002, 4.245], [0.0, 8.005, 4.245], [-4.002, 4.002, 4.245], [-4.002, 8.005, 4.245], [-4.002, 12.007, 4.245], [-0.005, 2.015, 5.659], [0.001, 5.998, 5.659], [-0.013, 10.007, 5.697], [-4.023, 5.999, 5.665], [-3.978, 10.018, 5.678], [-3.999, 13.99, 5.658], [-2.01, 6.056, 7.027], [2.003, 9.97, 7.054], [-5.995, 10.136, 7.048], [2.005, 5.896, 7.065], [-2.019, 14.009, 7.086], [-2.003, 10.023, 7.127], [-6.049, 8.076, 8.381], [-1.983, 4.032, 8.468], [2.005, 7.938, 8.455], [-2.034, 7.993, 8.542], [-5.838, 12.011, 8.552], [-1.992, 12.014, 8.658], [0.108, 4.058, 9.67], [0.01, 0.116, 9.769], [0.013, 7.85, 9.789], [0.072, 11.898, 9.888], [-4.217, 6.788, 10.421], [-0.131, 2.112, 11.145], [0.169, 5.934, 11.312], [0.075, 9.713, 11.518], [-3.028, 14.754, 11.772], [-3.967, 9.444, 11.979], [-2.066, 11.871, 11.832], [-2.272, 4.182, 12.246], [2.245, 7.77, 12.718], [-1.751, 7.659, 13.049], [-6.575, 9.548, 13.565], [-4.149, 5.747, 13.273], [-5.475, 12.382, 14.005], [-1.07, 12.309, 14.398], [-3.133, 14.054, 14.866], [-3.129, 10.304, 14.933], [0.314, 9.981, 14.837], [-0.867, 3.526, 15.013], [-5.247, 8.24, 15.994], [-3.096, 5.81, 15.916], [0.59, 6.423, 15.882], [-5.852, 11.123, 16.866], [-0.718, 0.624, 16.53], [-1.87, 12.138, 17.332], [3.104, 5.766, 18.585], [0.21, 9.566, 18.23], [-6.165, 7.464, 18.89], [-1.115, 3.615, 18.109], [-3.071, 8.894, 18.376], [-2.687, 11.922, 20.462], [2.785, 8.697, 20.081], [-3.587, 5.328, 19.729], [-6.261, 11.008, 20.286], [-0.172, 6.405, 19.538]]}, "structure_relaxed_in_r2scan": {"lattice_angstrom": [[4.002, 8.005, 0.0], [-8.005, 8.005, 0.0], [-3.58, -0.255, 37.206]], "species": ["Er", "Er", "Er", "Er", "Er", "Te", "Er", "Er", "Er", "Te", "Er", "Te", "Er", "Er", "Er", "Er", "Te", "Te", "Te", "Te", "Be", "Be", "Be", "Be", "Be", "Te", "Te", "Te", "Te", "Te", "Te", "Be", "Be", "Be", "Be", "Be", "Be", "Te", "Te", "Te", "Te", "Te", "Te", "Be", "Be", "Be", "Be", "Be", "Be", "Te", "Te", "Te", "Te", "Te", "Te", "Be", "Be", "Be", "Be", "Be", "Be", "Te", "Te", "Te", "Te", "Te", "Te", "Be", "Be", "Be", "Be", "Be", "Be", "Te", "Te", "Te", "Te", "Te", "Te", "Be", "Be", "Be", "Be", "Be", "Be", "Te", "Te", "Te", "Te", "Te", "Te", "Be", "Be", "Be", "Be", "Be", "Be", "Te", "Te", "Te", "Te", "Te", "Te", "Be", "Be", "Be", "Be", "Er", "Te", "Te", "Te", "Te", "Te", "Er", "Er", "Er", "Er", "Er", "Be", "Te", "Be", "Er", "Er", "Er", "Te", "Te", "Er", "Er", "Er", "Er", "Er", "Er", "Er", "Er", "Er", "Er", "Er", "Er", "Er", "Er", "Er"], "cartesian_positions_angstrom": [[-1.364, 1.647, -16.056], [-0.716, 8.585, -15.744], [-6.167, 11.649, -15.6], [-3.798, 6.993, -15.249], [-3.23, 13.611, -14.691], [1.762, 6.666, -15.187], [-3.477, 10.295, -14.281], [-0.164, 11.316, -14.032], [-1.027, 5.438, -14.247], [-0.268, 2.6, -13.448], [-5.946, 8.554, -12.738], [-3.964, 6.031, -12.418], [1.732, 8.394, -12.576], [-5.923, 12.057, -12.046], [-1.911, 8.23, -12.161], [-2.112, 12.438, -11.279], [-4.092, 14.58, -11.7], [-0.006, 6.082, -11.375], [-3.943, 10.09, -11.101], [0.043, 10.292, -11.076], [-0.052, 1.818, -11.16], [-6.305, 9.965, -9.872], [-1.75, 1.986, -9.826], [1.872, 6.137, -9.795], [-1.898, 10.004, -9.457], [-2.028, 7.874, -8.558], [-5.994, 12.047, -8.568], [-1.944, 4.04, -8.558], [-6.024, 7.979, -8.578], [-1.961, 12.088, -8.336], [1.984, 8.033, -8.412], [-3.844, 3.985, -7.053], [-4.041, 8.04, -7.148], [-0.071, 4.01, -7.091], [-4.012, 12.014, -7.039], [-7.94, 8.015, -7.087], [-0.073, 7.995, -7.069], [0.016, 2.01, -5.666], [-0.001, 5.996, -5.657], [0.002, 9.994, -5.648], [-3.991, 6.026, -5.676], [-4.014, 10.004, -5.667], [-4.007, 14.023, -5.656], [-2.001, 14.008, -4.245], [-6.004, 10.006, -4.245], [2.001, 6.004, -4.245], [-2.001, 2.001, -4.245], [-2.001, 6.004, -4.245], [-2.001, 10.006, -4.245], [-6.004, 8.005, -2.83], [-6.004, 12.007, -2.83], [2.001, 8.005, -2.83], [-2.001, 4.002, -2.83], [-2.001, 8.005, -2.83], [-2.001, 12.007, -2.83], [-4.002, 4.002, -1.415], [-4.002, 8.005, -1.415], [-4.002, 12.007, -1.415], [0.0, 0.0, -1.415], [0.0, 4.002, -1.415], [0.0, 8.005, -1.415], [-4.002, 6.004, 0.0], [-4.002, 10.006, 0.0], [-4.002, 14.008, 0.0], [0.0, 2.001, 0.0], [0.0, 6.004, 0.0], [0.0, 10.006, 0.0], [-2.001, 2.001, 1.415], [-2.001, 6.004, 1.415], [-2.001, 10.006, 1.415], [-6.004, 6.004, 1.415], [-6.004, 10.006, 1.415], [2.001, 6.004, 1.415], [-2.001, 4.002, 2.83], [-2.001, 8.005, 2.83], [-2.001, 12.007, 2.83], [-6.004, 8.005, 2.83], [-6.004, 12.007, 2.83], [2.001, 8.005, 2.83], [0.0, 0.0, 4.245], [0.0, 4.002, 4.245], [0.0, 8.005, 4.245], [-4.002, 4.002, 4.245], [-4.002, 8.005, 4.245], [-4.002, 12.007, 4.245], [0.003, 2.005, 5.65], [0.001, 6.002, 5.651], [-0.02, 9.998, 5.689], [-4.025, 6.006, 5.675], [-3.981, 10.019, 5.681], [-4.0, 13.986, 5.667], [-2.001, 6.044, 7.037], [2.005, 9.968, 7.042], [-5.998, 10.114, 7.062], [1.997, 5.903, 7.073], [-2.023, 13.997, 7.12], [-2.006, 10.012, 7.154], [-6.04, 8.068, 8.412], [-1.976, 4.014, 8.436], [1.992, 7.944, 8.462], [-2.05, 7.969, 8.572], [-5.876, 12.01, 8.554], [-1.981, 11.991, 8.674], [0.074, 4.086, 9.703], [0.006, 0.136, 9.788], [0.004, 7.882, 9.824], [0.112, 12.004, 9.87], [-4.241, 6.85, 10.557], [-0.179, 2.134, 11.187], [0.11, 5.976, 11.346], [0.11, 9.696, 11.605], [-3.134, 14.666, 11.678], [-3.954, 9.538, 11.972], [-1.882, 11.901, 11.87], [-2.338, 4.28, 12.326], [2.234, 7.769, 12.79], [-1.807, 7.691, 13.147], [-6.563, 9.591, 13.54], [-4.152, 5.86, 13.351], [-5.527, 12.435, 14.035], [-1.024, 12.344, 14.43], [-3.105, 14.086, 14.736], [-3.114, 10.44, 14.872], [0.233, 9.923, 14.848], [-0.944, 3.344, 14.999], [-5.167, 8.219, 15.877], [-3.021, 5.697, 15.976], [0.589, 6.359, 15.769], [-5.672, 11.131, 16.831], [-0.754, 0.539, 16.535], [-1.897, 12.196, 17.206], [3.034, 5.79, 18.556], [0.286, 9.687, 18.123], [-6.194, 7.476, 18.737], [-0.948, 3.583, 18.092], [-3.016, 8.952, 18.178], [-2.702, 12.014, 20.25], [2.804, 8.639, 20.077], [-3.59, 5.298, 19.525], [-6.201, 10.94, 20.053], [-0.236, 6.501, 19.298]]}}, {"contact_face": "(10-10)", "contact_strains_percent": [2.3, -5.2], "area_angstrom2": 96.1, "formula": "Be47Er38Te57", "electron_barrier_eV": 0.95, "hole_barrier_eV": 1.46, "interface_energy_J_per_m2": -1.48, "rough_electron_barriers_at_the_semiconductors_upper_and_lower_faces_from_the_field_in_its_middle_eV": [0.85, 1.04], "k_mesh": [6, 2, 1], "largest_force_eV_per_angstrom": 0.45, "relaxation_settled": false, "thickest_mixed_layer_angstrom": 4.6, "contact_atoms": 38, "contact_atoms_over_3.6_angstrom_from_the_semiconductors": 7, "structure_from_the_learned_potential": {"lattice_angstrom": [[4.002, 4.002, 0.0], [-12.007, 12.007, 0.0], [3.632, -7.157, 37.293]], "species": ["Er", "Er", "Er", "Er", "Er", "Te", "Er", "Er", "Er", "Er", "Er", "Er", "Er", "Er", "Er", "Te", "Te", "Te", "Te", "Te", "Te", "Be", "Be", "Be", "Be", "Be", "Te", "Te", "Te", "Te", "Te", "Te", "Be", "Be", "Be", "Be", "Be", "Be", "Te", "Te", "Te", "Te", "Te", "Te", "Be", "Be", "Be", "Be", "Be", "Be", "Te", "Te", "Te", "Te", "Te", "Te", "Be", "Be", "Be", "Be", "Be", "Be", "Te", "Te", "Te", "Te", "Te", "Te", "Be", "Be", "Be", "Be", "Be", "Be", "Te", "Te", "Te", "Te", "Te", "Te", "Be", "Be", "Be", "Be", "Be", "Be", "Te", "Te", "Te", "Te", "Te", "Te", "Be", "Be", "Be", "Be", "Be", "Be", "Te", "Te", "Te", "Te", "Te", "Te", "Be", "Be", "Be", "Be", "Be", "Er", "Te", "Te", "Te", "Te", "Be", "Te", "Er", "Er", "Er", "Er", "Er", "Te", "Er", "Er", "Er", "Te", "Te", "Er", "Er", "Er", "Er", "Er", "Er", "Er", "Er", "Er", "Er", "Er", "Er", "Er", "Er", "Er"], "cartesian_positions_angstrom": [[-6.333, 8.202, -16.378], [-1.677, 3.629, -15.978], [0.716, 1.448, -15.079], [-8.763, 10.974, -15.794], [-4.051, 5.991, -14.895], [-5.711, 11.929, -15.727], [-7.917, 14.099, -14.671], [-0.434, 6.378, -14.658], [-3.795, 9.722, -14.563], [2.043, 4.123, -12.894], [-9.848, 11.972, -12.525], [-6.018, 7.99, -12.632], [-2.047, 3.986, -12.41], [-5.978, 11.985, -12.726], [-2.046, 7.996, -12.331], [0.153, 2.03, -11.642], [0.001, 5.958, -11.4], [-7.938, 14.044, -11.381], [-4.067, 10.048, -11.287], [-7.956, 9.959, -11.251], [-4.064, 6.032, -11.268], [1.905, 2.034, -9.798], [-5.992, 14.0, -9.779], [-6.041, 10.014, -9.721], [-1.928, 5.999, -9.724], [-6.017, 6.042, -9.75], [2.006, 4.066, -8.621], [-1.973, 3.933, -8.626], [-10.022, 12.007, -8.486], [-6.016, 12.017, -8.416], [-1.987, 8.033, -8.452], [-6.003, 8.017, -8.402], [0.03, 3.993, -7.167], [3.896, 4.0, -7.098], [-3.884, 3.994, -7.099], [-8.047, 12.032, -7.024], [-3.98, 7.989, -7.008], [-4.014, 12.016, -6.998], [-8.008, 10.018, -5.658], [-8.007, 14.02, -5.667], [-3.994, 5.985, -5.669], [-4.001, 10.003, -5.654], [-0.004, 2.005, -5.699], [0.006, 5.993, -5.703], [-2.001, 10.006, -4.245], [-6.004, 10.006, -4.245], [2.001, 6.004, -4.245], [-2.001, 6.004, -4.245], [-6.004, 14.008, -4.245], [2.001, 2.001, -4.245], [-6.004, 8.005, -2.83], [-6.004, 12.007, -2.83], [-2.001, 4.002, -2.83], [-2.001, 8.005, -2.83], [-10.006, 12.007, -2.83], [2.001, 4.002, -2.83], [0.0, 8.005, -1.415], [-4.002, 8.005, -1.415], [4.002, 4.002, -1.415], [0.0, 4.002, -1.415], [-4.002, 12.007, -1.415], [-8.005, 12.007, -1.415], [-4.002, 6.004, 0.0], [-4.002, 10.006, 0.0], [0.0, 2.001, 0.0], [0.0, 6.004, 0.0], [-8.005, 10.006, 0.0], [-8.005, 14.008, 0.0], [2.001, 6.004, 1.415], [-2.001, 6.004, 1.415], [-6.004, 14.008, 1.415], [2.001, 2.001, 1.415], [-2.001, 10.006, 1.415], [-6.004, 10.006, 1.415], [-2.001, 4.002, 2.83], [-2.001, 8.005, 2.83], [-10.006, 12.007, 2.83], [2.001, 4.002, 2.83], [-6.004, 8.005, 2.83], [-6.004, 12.007, 2.83], [4.002, 4.002, 4.245], [0.0, 4.002, 4.245], [-4.002, 12.007, 4.245], [-8.005, 12.007, 4.245], [0.0, 8.005, 4.245], [-4.002, 8.005, 4.245], [0.034, 2.0, 5.68], [-0.019, 6.0, 5.669], [-7.981, 10.014, 5.675], [-7.976, 14.019, 5.676], [-4.066, 5.999, 5.694], [-4.023, 9.988, 5.671], [-2.05, 6.015, 7.02], [-1.992, 2.016, 7.002], [-9.974, 10.088, 7.073], [-5.99, 10.008, 7.096], [-2.094, 10.02, 7.103], [-9.947, 13.893, 7.079], [-5.917, 12.065, 8.457], [2.052, 3.995, 8.424], [-2.042, 4.007, 8.444], [-2.114, 7.959, 8.493], [-6.128, 7.996, 8.618], [-9.782, 11.978, 8.614], [0.134, 0.304, 9.518], [0.008, 4.05, 9.703], [-0.085, 7.992, 9.771], [-4.106, 7.816, 9.904], [-8.135, 8.44, 10.072], [-6.777, 11.179, 11.141], [0.181, 2.065, 11.148], [-4.418, 9.384, 11.731], [-0.038, 6.003, 11.273], [-4.298, 5.748, 11.424], [-8.902, 9.32, 11.915], [-7.471, 14.002, 12.042], [2.222, 4.051, 12.029], [-6.811, 7.661, 12.81], [-1.914, 3.908, 12.491], [-2.239, 7.579, 12.771], [-9.883, 12.392, 12.966], [-7.795, 10.354, 13.937], [-6.206, 12.76, 14.838], [0.56, 5.685, 14.607], [-8.623, 15.052, 14.946], [-4.02, 10.642, 15.577], [-1.474, 8.051, 15.561], [-0.049, 2.378, 15.268], [-4.608, 7.166, 15.967], [-2.402, 4.844, 15.852], [-9.546, 12.024, 16.376], [-6.756, 9.34, 16.629], [-2.875, 9.442, 18.604], [-5.212, 11.776, 18.28], [-7.669, 14.15, 18.563], [1.954, 4.391, 17.664], [-0.414, 6.874, 18.12], [-6.175, 8.765, 20.189], [-8.428, 10.928, 19.234], [-10.841, 13.3, 19.866], [-1.165, 3.542, 18.797], [-3.638, 6.201, 19.236]]}, "structure_relaxed_in_r2scan": {"lattice_angstrom": [[4.002, 4.002, 0.0], [-12.007, 12.007, 0.0], [4.424, -7.575, 36.419]], "species": ["Er", "Er", "Er", "Er", "Er", "Te", "Er", "Er", "Er", "Er", "Er", "Er", "Er", "Er", "Er", "Te", "Te", "Te", "Te", "Te", "Te", "Be", "Be", "Be", "Be", "Be", "Te", "Te", "Te", "Te", "Te", "Te", "Be", "Be", "Be", "Be", "Be", "Be", "Te", "Te", "Te", "Te", "Te", "Te", "Be", "Be", "Be", "Be", "Be", "Be", "Te", "Te", "Te", "Te", "Te", "Te", "Be", "Be", "Be", "Be", "Be", "Be", "Te", "Te", "Te", "Te", "Te", "Te", "Be", "Be", "Be", "Be", "Be", "Be", "Te", "Te", "Te", "Te", "Te", "Te", "Be", "Be", "Be", "Be", "Be", "Be", "Te", "Te", "Te", "Te", "Te", "Te", "Be", "Be", "Be", "Be", "Be", "Be", "Te", "Te", "Te", "Te", "Te", "Te", "Be", "Be", "Be", "Be", "Be", "Er", "Te", "Te", "Te", "Te", "Be", "Te", "Er", "Er", "Er", "Er", "Er", "Te", "Er", "Er", "Er", "Te", "Te", "Er", "Er", "Er", "Er", "Er", "Er", "Er", "Er", "Er", "Er", "Er", "Er", "Er", "Er", "Er"], "cartesian_positions_angstrom": [[-5.891, 7.686, -16.404], [-1.966, 3.759, -15.904], [0.417, 1.876, -14.651], [-8.255, 10.428, -14.936], [-4.022, 5.879, -14.618], [-5.858, 12.016, -15.999], [-7.92, 14.134, -14.664], [-0.27, 6.041, -14.717], [-4.081, 9.964, -14.631], [2.079, 4.1, -12.63], [-9.882, 12.061, -12.539], [-6.093, 8.025, -12.744], [-2.025, 3.908, -12.471], [-6.015, 12.086, -12.794], [-2.096, 7.996, -12.626], [0.136, 2.046, -11.43], [-0.111, 6.001, -11.416], [-7.922, 14.058, -11.356], [-4.053, 10.027, -11.375], [-7.972, 10.016, -11.338], [-4.091, 6.014, -11.358], [2.009, 2.018, -9.776], [-5.968, 14.001, -9.813], [-6.018, 10.019, -9.815], [-1.977, 6.001, -9.765], [-6.046, 6.006, -9.818], [2.005, 4.045, -8.56], [-1.999, 3.961, -8.576], [-10.0, 11.99, -8.453], [-6.002, 12.006, -8.437], [-2.001, 8.03, -8.452], [-6.008, 8.012, -8.452], [0.007, 4.002, -7.157], [3.921, 4.001, -7.09], [-3.914, 4.011, -7.094], [-8.02, 12.019, -7.028], [-3.992, 7.997, -7.032], [-4.002, 12.012, -7.028], [-8.003, 10.009, -5.642], [-8.003, 14.018, -5.647], [-4.003, 6.0, -5.649], [-4.005, 10.007, -5.646], [-0.007, 2.007, -5.674], [0.006, 6.003, -5.679], [-2.001, 10.006, -4.245], [-6.004, 10.006, -4.245], [2.001, 6.004, -4.245], [-2.001, 6.004, -4.245], [-6.004, 14.008, -4.245], [2.001, 2.001, -4.245], [-6.004, 8.005, -2.83], [-6.004, 12.007, -2.83], [-2.001, 4.002, -2.83], [-2.001, 8.005, -2.83], [-10.006, 12.007, -2.83], [2.001, 4.002, -2.83], [0.0, 8.005, -1.415], [-4.002, 8.005, -1.415], [4.002, 4.002, -1.415], [0.0, 4.002, -1.415], [-4.002, 12.007, -1.415], [-8.005, 12.007, -1.415], [-4.002, 6.004, 0.0], [-4.002, 10.006, 0.0], [0.0, 2.001, 0.0], [0.0, 6.004, 0.0], [-8.005, 10.006, 0.0], [-8.005, 14.008, 0.0], [2.001, 6.004, 1.415], [-2.001, 6.004, 1.415], [-6.004, 14.008, 1.415], [2.001, 2.001, 1.415], [-2.001, 10.006, 1.415], [-6.004, 10.006, 1.415], [-2.001, 4.002, 2.83], [-2.001, 8.005, 2.83], [-10.006, 12.007, 2.83], [2.001, 4.002, 2.83], [-6.004, 8.005, 2.83], [-6.004, 12.007, 2.83], [4.002, 4.002, 4.245], [0.0, 4.002, 4.245], [-4.002, 12.007, 4.245], [-8.005, 12.007, 4.245], [0.0, 8.005, 4.245], [-4.002, 8.005, 4.245], [-0.026, 2.012, 5.642], [-0.052, 6.015, 5.629], [-7.988, 10.032, 5.703], [-8.012, 14.006, 5.665], [-4.068, 6.018, 5.668], [-4.027, 10.015, 5.655], [-2.059, 6.02, 7.02], [-2.056, 2.034, 6.999], [-10.031, 10.058, 7.115], [-5.961, 10.085, 7.147], [-2.09, 10.051, 7.093], [-10.043, 13.943, 7.061], [-5.892, 12.101, 8.586], [1.9, 4.046, 8.374], [-2.098, 4.033, 8.456], [-2.071, 7.99, 8.45], [-6.058, 8.051, 8.562], [-9.975, 12.015, 8.521], [-0.054, 0.029, 9.618], [-0.074, 4.052, 9.773], [-0.119, 7.996, 9.838], [-4.045, 7.889, 9.856], [-7.928, 8.773, 10.09], [-6.256, 11.881, 11.548], [-0.058, 2.027, 11.201], [-4.134, 9.712, 11.375], [-0.243, 6.038, 11.349], [-4.298, 5.846, 11.504], [-8.324, 9.672, 12.099], [-8.193, 14.088, 11.188], [1.938, 4.067, 12.368], [-6.334, 7.918, 12.497], [-2.133, 3.96, 12.552], [-2.484, 7.787, 13.047], [-9.998, 11.831, 12.283], [-7.41, 10.962, 14.174], [-5.152, 12.779, 15.061], [0.256, 5.85, 14.536], [-8.072, 14.16, 14.37], [-3.218, 10.484, 14.966], [-2.04, 7.22, 16.116], [0.077, 1.996, 14.392], [-4.338, 5.489, 14.969], [-1.745, 4.061, 15.928], [-10.046, 12.284, 16.189], [-5.069, 8.391, 16.309], [-2.133, 8.813, 18.949], [-4.046, 11.269, 17.95], [-7.061, 13.85, 18.012], [2.334, 4.031, 16.63], [0.231, 6.269, 18.087], [-5.491, 8.582, 19.858], [-7.539, 10.559, 17.799], [-9.804, 12.511, 19.685], [-0.144, 2.61, 18.236], [-3.308, 5.831, 18.466]]}}, {"contact_face": "(10-10)", "contact_strains_percent": [5.3, 2.3], "area_angstrom2": 64.1, "formula": "Be32Er23Te40", "electron_barrier_eV": 1.36, "hole_barrier_eV": 1.05, "interface_energy_J_per_m2": -1.36, "rough_electron_barriers_at_the_semiconductors_upper_and_lower_faces_from_the_field_in_its_middle_eV": [1.09, 1.62], "k_mesh": [6, 2, 1], "largest_force_eV_per_angstrom": 0.069, "relaxation_settled": true, "thickest_mixed_layer_angstrom": 3.6, "contact_atoms": 23, "contact_atoms_over_3.6_angstrom_from_the_semiconductors": 7, "structure_from_the_learned_potential": {"lattice_angstrom": [[4.002, 4.002, 0.0], [-8.005, 8.005, 0.0], [2.463, -3.505, 38.659]], "species": ["Er", "Er", "Er", "Er", "Er", "Er", "Te", "Te", "Er", "Er", "Te", "Be", "Te", "Er", "Te", "Te", "Be", "Be", "Be", "Te", "Te", "Te", "Te", "Be", "Be", "Be", "Be", "Te", "Te", "Te", "Te", "Be", "Be", "Be", "Be", "Te", "Te", "Te", "Te", "Be", "Be", "Be", "Be", "Te", "Te", "Te", "Te", "Be", "Be", "Be", "Be", "Te", "Te", "Te", "Te", "Be", "Be", "Be", "Be", "Te", "Te", "Te", "Te", "Be", "Be", "Be", "Be", "Te", "Te", "Te", "Te", "Be", "Be", "Be", "Be", "Te", "Te", "Te", "Te", "Er", "Er", "Te", "Te", "Er", "Er", "Er", "Er", "Er", "Er", "Er", "Er", "Er", "Er", "Er", "Er"], "cartesian_positions_angstrom": [[-5.663, 5.441, -16.742], [-0.608, -0.794, -16.665], [-2.816, 1.728, -16.208], [0.433, 2.18, -15.336], [-2.325, 5.424, -15.798], [-4.128, 8.398, -14.51], [-0.606, 7.66, -14.577], [-6.76, 7.137, -14.197], [2.4, 3.776, -13.005], [-1.55, 3.641, -12.787], [-3.22, 6.084, -12.481], [-4.608, 4.045, -12.136], [0.387, 5.814, -11.497], [-5.675, 6.511, -10.794], [-4.348, 9.36, -11.402], [0.197, 1.717, -11.364], [-2.296, 7.73, -10.909], [-1.875, 1.985, -9.788], [-6.012, 9.944, -9.68], [-1.965, 4.083, -8.683], [-2.014, 8.127, -8.587], [2.038, 3.99, -8.447], [-6.044, 8.045, -8.261], [-3.923, 3.96, -7.224], [-3.94, 8.017, -7.046], [-0.079, 4.012, -7.13], [3.946, 3.998, -6.932], [-0.018, 2.038, -5.645], [-0.003, 6.011, -5.709], [-3.984, 5.965, -5.711], [-3.995, 9.987, -5.612], [-6.004, 6.004, -4.245], [2.001, 2.001, -4.245], [2.001, 6.004, -4.245], [-2.001, 6.004, -4.245], [-6.004, 8.005, -2.83], [2.001, 4.002, -2.83], [-2.001, 4.002, -2.83], [-2.001, 8.005, -2.83], [0.0, 8.005, -1.415], [-4.002, 8.005, -1.415], [0.0, 0.0, -1.415], [0.0, 4.002, -1.415], [-4.002, 6.004, 0.0], [-4.002, 10.006, 0.0], [0.0, 2.001, 0.0], [0.0, 6.004, 0.0], [2.001, 6.004, 1.415], [-2.001, 6.004, 1.415], [-2.001, 10.006, 1.415], [2.001, 2.001, 1.415], [-2.001, 4.002, 2.83], [-2.001, 8.005, 2.83], [-6.004, 8.005, 2.83], [2.001, 4.002, 2.83], [0.0, 0.0, 4.245], [0.0, 4.002, 4.245], [-4.002, 4.002, 4.245], [-4.002, 8.005, 4.245], [-0.012, 2.005, 5.663], [0.008, 5.997, 5.688], [-3.995, 5.996, 5.656], [-4.01, 10.01, 5.664], [-5.994, 6.057, 7.045], [-2.011, 5.975, 7.073], [-6.024, 9.996, 7.062], [2.014, 5.987, 7.1], [-2.045, 8.025, 8.389], [2.037, 3.974, 8.496], [-1.973, 3.973, 8.571], [-6.024, 8.033, 8.522], [-0.137, 7.972, 9.793], [-3.952, 8.107, 9.85], [0.153, 3.91, 9.96], [3.958, 4.007, 9.966], [-4.094, 6.044, 11.053], [-0.017, 6.01, 11.399], [0.076, 1.928, 11.411], [-3.972, 9.973, 11.65], [-2.103, 4.091, 12.256], [-5.838, 7.826, 12.902], [-3.793, 5.839, 14.472], [-0.853, 2.96, 14.742], [-1.872, 7.92, 15.698], [-4.476, 10.534, 15.88], [0.955, 5.144, 15.932], [-5.226, 7.215, 16.886], [-2.449, 4.534, 16.933], [0.366, 1.746, 17.173], [-0.486, 6.585, 18.743], [-3.205, 9.158, 18.875], [2.262, 3.896, 19.187], [-3.898, 5.716, 19.944], [-6.334, 8.333, 20.199], [-1.066, 3.467, 20.009]]}, "structure_relaxed_in_r2scan": {"lattice_angstrom": [[4.002, 4.002, 0.0], [-8.005, 8.005, 0.0], [2.51, -3.602, 38.23]], "species": ["Er", "Er", "Er", "Er", "Er", "Er", "Te", "Te", "Er", "Er", "Te", "Be", "Te", "Er", "Te", "Te", "Be", "Be", "Be", "Te", "Te", "Te", "Te", "Be", "Be", "Be", "Be", "Te", "Te", "Te", "Te", "Be", "Be", "Be", "Be", "Te", "Te", "Te", "Te", "Be", "Be", "Be", "Be", "Te", "Te", "Te", "Te", "Be", "Be", "Be", "Be", "Te", "Te", "Te", "Te", "Be", "Be", "Be", "Be", "Te", "Te", "Te", "Te", "Be", "Be", "Be", "Be", "Te", "Te", "Te", "Te", "Be", "Be", "Be", "Be", "Te", "Te", "Te", "Te", "Er", "Er", "Te", "Te", "Er", "Er", "Er", "Er", "Er", "Er", "Er", "Er", "Er", "Er", "Er", "Er"], "cartesian_positions_angstrom": [[-5.636, 5.559, -16.645], [-0.605, -0.731, -16.465], [-2.813, 1.72, -15.972], [0.462, 2.159, -15.203], [-2.345, 5.461, -15.721], [-4.153, 8.394, -14.612], [-0.633, 7.701, -14.573], [-6.75, 7.169, -14.043], [2.429, 3.795, -13.007], [-1.475, 3.651, -12.803], [-3.18, 6.076, -12.42], [-4.65, 4.04, -12.147], [0.409, 5.842, -11.535], [-5.72, 6.5, -10.925], [-4.39, 9.331, -11.407], [0.172, 1.74, -11.296], [-2.353, 7.806, -10.909], [-1.901, 1.983, -9.788], [-6.009, 9.926, -9.667], [-1.968, 4.058, -8.633], [-2.011, 8.136, -8.586], [2.034, 3.98, -8.447], [-6.028, 7.992, -8.319], [-3.936, 3.972, -7.206], [-3.938, 8.013, -7.069], [-0.072, 3.998, -7.112], [3.975, 3.979, -6.965], [-0.009, 2.017, -5.644], [-0.007, 6.01, -5.698], [-3.982, 5.972, -5.697], [-4.002, 9.981, -5.614], [-6.004, 6.004, -4.245], [2.001, 2.001, -4.245], [2.001, 6.004, -4.245], [-2.001, 6.004, -4.245], [-6.004, 8.005, -2.83], [2.001, 4.002, -2.83], [-2.001, 4.002, -2.83], [-2.001, 8.005, -2.83], [0.0, 8.005, -1.415], [-4.002, 8.005, -1.415], [0.0, 0.0, -1.415], [0.0, 4.002, -1.415], [-4.002, 6.004, 0.0], [-4.002, 10.006, 0.0], [0.0, 2.001, 0.0], [0.0, 6.004, 0.0], [2.001, 6.004, 1.415], [-2.001, 6.004, 1.415], [-2.001, 10.006, 1.415], [2.001, 2.001, 1.415], [-2.001, 4.002, 2.83], [-2.001, 8.005, 2.83], [-6.004, 8.005, 2.83], [2.001, 4.002, 2.83], [0.0, 0.0, 4.245], [0.0, 4.002, 4.245], [-4.002, 4.002, 4.245], [-4.002, 8.005, 4.245], [-0.005, 2.003, 5.663], [0.002, 5.999, 5.684], [-4.004, 6.001, 5.655], [-4.011, 10.012, 5.67], [-5.995, 6.056, 7.064], [-2.019, 5.976, 7.077], [-6.023, 9.995, 7.083], [2.015, 5.992, 7.099], [-2.037, 8.026, 8.407], [2.026, 3.981, 8.5], [-1.981, 3.978, 8.558], [-6.028, 8.033, 8.549], [-0.124, 7.97, 9.817], [-3.943, 8.097, 9.875], [0.131, 3.922, 9.97], [3.933, 4.012, 10.0], [-4.067, 6.036, 11.077], [-0.025, 6.017, 11.418], [0.052, 1.954, 11.42], [-3.97, 10.002, 11.659], [-2.116, 4.107, 12.37], [-5.772, 7.783, 12.99], [-3.777, 5.83, 14.502], [-0.845, 2.97, 14.789], [-1.829, 7.878, 15.756], [-4.437, 10.518, 15.743], [0.919, 5.191, 15.974], [-5.214, 7.202, 16.857], [-2.455, 4.543, 16.933], [0.435, 1.738, 17.151], [-0.537, 6.623, 18.664], [-3.213, 9.144, 18.742], [2.305, 3.896, 19.032], [-3.92, 5.718, 19.781], [-6.256, 8.207, 20.055], [-1.085, 3.638, 19.904]]}}], "notes_on_the_results": {"notes": ["in cells 1, 2 and 3 the two interfaces together are rich in the semiconductor's anions, as the search could choose among a face's endings and add atoms; a real contact with fewer to draw on could have another barrier", "the relaxation of cell 2 stopped before it had settled, so those values aren't a fully relaxed interface's", "a thin film of so reactive a metal may not keep the strain whose energy is taken out of the interface energy, and that strain energy is worth about 0.05 J/m², or 4% of the interface energy", "in all of its cells the two crystals have mixed, so the interface isn't abrupt: the barrier there is that of the mixed layer found, and not of the contact's own crystal and face, and the interface energy includes the heat of that reaction, as far as this thin cell and short search let it go", "the search could add or remove atoms at the chemical potentials given, as if from a reservoir, and the interface energy includes what that gained; had the two crystals been their only source, with pure elements left over, the same cells would give −1.04 J/m², or less if those elements reacted in turn", "in cells 1 and 2 the thin contact has sheared, changed its structure or lost its order, as most atoms in its middle have left its crystal's sites, and the interface energy includes what that gained", "the learned potential has this contact's own cell up to 4% from r²SCAN's, so its choice of cells is less sure", "the builds before hold a lanthanide's 4f shell in the core by pslibrary's PAW files with an added f projector; that projector was set by agreement with VASP, so a repeat in VASP isn't wholly independent"]}, "run_times": ["structure search with the learned potential PET-MAD, 3 runs (95 to 142 atoms): 479 to 652 s each on 16 vCPUs (AMD EPYC).", "r²SCAN relaxation in our DFT code, 3 runs (95 to 142 atoms): 300 to 1,311 s each on 16 vCPUs (AMD EPYC, Intel Xeon).", "r²SCAN single point in our DFT code (141 atoms): 644 s on 60 vCPUs (AMD EPYC).", "r²SCAN single point in our DFT code, 2 runs (95 to 142 atoms): 173 to 395 s each on 16 vCPUs (AMD EPYC).", "r²SCAN relaxation of the bulk contact, strained and unstrained, in our DFT code, 3 runs (2 atoms): 32 to 50 s each on 4 vCPUs (Intel Xeon)."]}